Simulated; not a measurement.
{"formula": "Ni9RuAl2", "space_group": "P4/mmm", "property": "optical response and colour of a metal", "method": {"name": "r²SCAN", "program": "dft", "known_error": "In our tests on 21 metals, its reflectance near 633 nm missed the measured one by 4 percentage points in the median, but by 19 to 28 in copper, TiN and AuAl₂, and in an earlier test by 38 in VN."}, "notes": ["The spectrum is that of independent particles, without local fields or spin–orbit coupling. The free electrons' damping isn't calculated, but taken as 0.1 eV. The transitions between bands are smeared by 0.1 eV, and their lifetimes, which would smooth peaks and dips, are left out.", "A reflectance is a flat surface's at normal incidence, and the colour is that of its mirror reflection in daylight. They and ε are means over polarisations. The film is free-standing and has that mean ε, and the sunlight is AM1.5G. The sphere is far smaller than the wavelength, and a value for a range is a mean over photon energy.", "These are the figures of the magnetic order that is given, and can change much with that order. The plasma energy and colour can be far off if the moments are false.", "The lowest plasmon is taken as the first energy at which ε₁ rises through zero with an ε₂ under 2, or under 5 if that zero is sharp. The strongest peak of energy loss can lie far higher. Over 8 eV ε₁ often grazes zero, so the plasmon can be many eV wide, and another zero could have counted. Its energy hasn't been tested against measurement.", "The remaining notes are on the crystal's structure and ground state.", "r²SCAN can give a metal moments that are too large, or that the real one lacks, and can choose the wrong order."], "caution": "The crystal's structure or ground state is in some doubt; see the notes after the results.", "values": {"unscreened_plasma_energy_of_free_electrons_eV": 4.36, "least_unscreened_plasma_energy_over_polarisations_eV": 4.07, "polarisation_of_plasmon_and_onset": "none, as they are those of the mean ε", "lowest_plasmon_eV": 15.38, "interband_onset_eV": null, "reflectance_percent": {"450 nm": 63, "550 nm": 67, "633 nm": 69, "650 nm": 69}, "permittivity_at_633_nm": {"ε1": -14, "ε2": 29}, "interband_ε2": {"0.5 eV": 58, "0.75 eV": 54, "1 eV": 50, "1.25 eV": 49, "1.5 eV": 43, "2 eV": 27, "3 eV": 12, "5 eV": 6.0}, "plasmonic_quality_−ε1/ε2_at_633_nm": 0.49, "colour_CIELAB": {"L*": 86, "a*": 0, "b*": 4, "C*": 4}, "sunlight_absorbed_by_an_opaque_piece_percent": 33, "daylight_through_a_10_nm_film_percent": 17, "width_of_hyperbolic_range_eV": 0.0, "absorption_of_a_small_sphere_in_water_um2_per_um3": {"400 to 700 nm": 13, "700 to 1350 nm": 3.1}, "mean_interband_ε2_from_800_to_2500_nm": 50}, "structure": {"cell": {"a": 3.558, "c": 10.596}, "sites": [["Ni", "1a", 0, 0, 0], ["Ni", "2e", 0, 0.5, 0.5], ["Ni", "2g", 0, 0, 0.3347], ["Ni", "4i", 0, 0.5, 0.1691], ["Ru", "1c", 0.5, 0.5, 0], ["Al", "2h", 0.5, 0.5, 0.3369]], "relaxed_in": "r²SCAN", "starting_structure": "a calculated one, made by putting other elements into a structure from the Materials Project or the Crystallography Open Database and relaxing it with the learned potential PET-OMat"}, "ground_state": {"method": "r²SCAN", "program": "dft", "energy_above_hull_meV_per_atom": 36, "magnetic_order": "ferromagnetic"}, "notes_on_the_results": {"notes": ["The free electrons' plasma energy is 4.36 eV (4.5 across c and 4.1 along c). The mean ε₁ first rises through zero at 0.93 eV, but with an ε₂ of 53 that is too damped to count as a plasmon. The lowest zero that is sharp, or has little loss, is the plasmon at 15.38 eV.", "Up to 8 eV, the mean ε₂ of the transitions between bands has a local peak of 7.3 at 6.1 eV. It is already over 1 at 0.3 eV, the lowest energy that is looked at, so no onset is given. A clear window, in which it stays under 1 just above the plasmon, is looked for only where the plasmon lies under 5 eV.", "The absorption of a small sphere of it in water has no strong, clear peak between 0.5 and 5 eV, but rises to 75 μm² per μm³ by 5 eV. The sphere's plasmon needs ε₁ near −3.5 and a small ε₂.", "From 0.87 eV to 1.28 eV, ε₁ is negative for one polarisation and positive for another, and that is the widest of several such stretches. But to count as hyperbolic it has to be larger in size than ε₂ in both, and no such range is 0.05 eV wide. Within that stretch it comes nearest at 1.04 eV, where ε is −2.7 + 53i across c and 9.7 + 48i along c.", "The remaining notes are on the crystal's structure and ground state.", "The ground state leaves out spin–orbit coupling, which is strong on Ru, and can change or remove the moments, and with them the order and any gap."]}, "run_times": {"this_property": ["r²SCAN single point with independent-particle optics (12 atoms, 784 k-points, 196-point k-mesh for the optics, 193 bands, k·p interpolation between the k-points, spin-polarised): 61 s on 16 vCPUs (AMD EPYC)."]}}